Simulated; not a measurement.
{"formula": "C16H18N2O3", "space_group": "P2_1", "property": "orbital make-up of the electronic states", "method": {"name": "r²SCAN+rVV10, with Löwdin's projections of the states", "program": "our DFT code", "known_error": "In our tests on 61 crystals, our DFT code and VASP agreed within 0.05 eV on a centre and 1 point on a share nine times in ten, but another choice of orbitals often changes a share by 10 to 60% of itself, and typically moves a centre by 0.1 eV, or by 0.3 for an early metal's d and 0.7 for a metal's p."}, "notes": ["Our DFT code projects the states on free atoms' orbitals, made orthogonal by Löwdin's method, and our own script averages over energy, so counts and shares are approximate.", "A shell's centre is the mean energy of the middle 80% of its filled states, over all its element's atoms, and its marks are the means around their 10% and 90% points. Its count includes its share of the bonds, so a formally empty shell has one too.", "Energies are from the valence-band top, and states are counted down to −12 eV. A shell may have gaps between its marks, so its centre is a mean and needn't be a level. Weight in a distant band can pull a mark far out, and the centre too.", "The shares of the highest filled and the lowest empty state are means over any states that are degenerate with them. Those within 0.3 eV can differ, since a flatter band nearby can outweigh that state.", "The rest of the states lies in shells that aren't named, such as most elements' outer s, or in no orbital, as between the atoms.", "The remaining notes are on the crystal's structure and ground state.", "In a crystal of molecules, the gap in r²SCAN+rVV10 was typically 35 to 45% narrower than by G₀W₀ in our tests."], "caution": "Some of these results are doubtful; see the notes after them.", "values": {"filled_shells": {"C 2p": {"electrons_per_atom": 2.8, "centre_eV": -5.32, "lower_mark_eV": -9.7, "upper_mark_eV": -1.5}, "H 1s": {"electrons_per_atom": 0.7, "centre_eV": -6.27, "lower_mark_eV": -10.3, "upper_mark_eV": -3.2}, "O 2p": {"electrons_per_atom": 4.6, "centre_eV": -4.26, "lower_mark_eV": -8.5, "upper_mark_eV": -1.5}, "N 2p": {"electrons_per_atom": 3.8, "centre_eV": -5.97, "lower_mark_eV": -10.5, "upper_mark_eV": -1.0}}, "shares_within_0.3_eV_of_the_valence_band_top_percent": {"C 2p": 55, "N 2p": 25, "O 2p": 16, "H 1s": 2, "the rest": 2}, "shares_within_0.3_eV_of_the_conduction_band_bottom_percent": {"C 2p": 88, "H 1s": 2, "O 2p": 1, "the rest": 8}, "shares_of_the_highest_filled_state_percent": {"C 2p": 57, "N 2p": 24, "O 2p": 16, "H 1s": 2, "the rest": 1}, "shares_of_the_lowest_empty_state_percent": {"C 2p": 88, "H 1s": 2, "O 2p": 1, "N 2p": 1, "the rest": 8}}, "structure": {"cell": {"a": 6.704, "b": 8.709, "c": 11.521, "beta": 94.07}, "sites": [["C", "2a", 0.031, 0, 0.0409], ["C", "2a", 0.026, 0.2386, 0.7821], ["C", "2a", 0.0291, 0.7649, 0.6038], ["C", "2a", 0.0399, 0.6376, 0.1348], ["C", "2a", 0.1002, 0.7805, 0.3124], ["C", "2a", 0.1765, 0.2258, 0.3534], ["C", "2a", 0.19, 0.724, 0.6967], ["C", "2a", 0.2336, 0.8246, 0.7892], ["C", "2a", 0.2321, 0.5765, 0.1491], ["C", "2a", 0.2908, 0.5841, 0.6945], ["C", "2a", 0.2946, 0.7213, 0.3269], ["C", "2a", 0.3592, 0.6188, 0.2447], ["C", "2a", 0.3739, 0.7857, 0.8788], ["C", "2a", 0.4331, 0.1988, 0.5165], ["C", "2a", 0.4322, 0.5453, 0.7842], ["C", "2a", 0.4736, 0.6458, 0.8768], ["H", "2a", 0.0074, 0.3894, 0.9996], ["H", "2a", 0.0504, 0.6966, 0.5254], ["H", "2a", 0.0484, 0.8593, 0.3768], ["H", "2a", 0.0964, 0.5445, 0.9154], ["H", "2a", 0.1575, 0.9853, 0.1044], ["H", "2a", 0.1763, 0.2848, 0.7938], ["H", "2a", 0.1557, 0.9651, 0.571], ["H", "2a", 0.1566, 0.9338, 0.7897], ["H", "2a", 0.1889, 0.2796, 0.2685], ["H", "2a", 0.1903, 0.1018, 0.343], ["H", "2a", 0.2589, 0.5062, 0.6218], ["H", "2a", 0.2862, 0.4977, 0.086], ["H", "2a", 0.3822, 0.3926, 0.421], ["H", "2a", 0.3885, 0.884, 0.45], ["H", "2a", 0.4045, 0.8643, 0.9511], ["H", "2a", 0.4171, 0.117, 0.0528], ["H", "2a", 0.5104, 0.4363, 0.7817], ["H", "2a", 0.5093, 0.5725, 0.254], ["O", "2a", 0.0215, 0.9242, 0.5771], ["O", "2a", 0.0936, 0.1063, 0.9568], ["O", "2a", 0.3912, 0.0617, 0.5369], ["N", "2a", 0.3389, 0.282, 0.4306], ["N", "2a", 0.4185, 0.7763, 0.4212]], "relaxed_in": "r²SCAN+rVV10", "starting_structure": "a measured one from the Crystallography Open Database"}, "ground_state": {"method": "r²SCAN+rVV10", "program": "our DFT code", "energy_above_hull_meV_per_atom": 166, "magnetic_order": "none"}, "notes_on_the_results": {"notes": ["What a shell has below the lowest energy that is counted, as in the 2s bands of N, O and F, is left out, so its count can be short. That limit may run through a band here, so the marks and centres of H 1s and N 2p may depend on it.", "The remaining notes are on the crystal's structure and ground state.", "Its volume ends 7% smaller than in the measured structure from which it began. The calculation leaves out thermal and zero-point expansion."]}, "run_times": {"this_property": ["Our DFT code, r²SCAN+rVV10 single point with density of states (78 atoms, 36 k-points, 315-point k-mesh for the density of states): 3.9 min on 16 vCPUs (AMD EPYC)."]}}